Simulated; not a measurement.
{"formula": "Fr2LiPd3F12", "space_group": "R-3m", "property": "electric field gradients and quadrupole couplings", "method": {"name": "r²SCAN", "program": "dft", "known_error": "In our tests on 74 crystals, none a known magnet or with a U, 83 quadrupole couplings lay typically 10% from the measured ones, but small ones can be far off, and in four salts with nearly degenerate d orbitals Fe's Mössbauer splittings were mostly 1.6 to 3 times too large."}, "notes": ["The gradients are for atoms at rest. Vzz is the tensor's principal value of largest size. A coupling is the size of eQVzz/h, for the isotope's tabulated quadrupole moment Q (Stone, IAEA, INDC(NDS)-0833, 2021). A site's number counts its element's sites in the structure's order.", "We haven't compared a gradient at Fr with measurement, so the known error doesn't cover it.", "The values leave out spin–orbit coupling.", "The remaining notes are on the crystal's structure and ground state.", "Nearly all the compounds of Fr from which the hull is built are copies of like elements' compounds, so a missing competing phase is likelier than usual.", "r²SCAN can choose the wrong magnetic order, or give one to a crystal that really has none."], "caution": "Some of these results are doubtful; see the notes after them.", "values": {"sites": {"Fr": {"Vzz_1e21_V_per_m2": 2.93, "asymmetry": 0.31}, "Li": {"Vzz_1e21_V_per_m2": 0.011, "asymmetry": 1.0, "isotope": "7Li", "quadrupole_coupling_size_MHz": 0.011, "highest_NQR_line_MHz": 0.006}, "Pd": {"Vzz_1e21_V_per_m2": null}, "F1": {"Vzz_1e21_V_per_m2": 16.5, "asymmetry": 0.33}, "F2": {"Vzz_1e21_V_per_m2": 20.0, "asymmetry": 0.07}}}, "structure": {"cell": {"a": 7.652, "c": 17.572}, "sites": [["Fr", "6c", 0, 0, 0.3687], ["Li", "3a", 0, 0, 0], ["Pd", "9d", 0.5, 0, 0.5], ["F", "18h", 0.131, 0.869, 0.194], ["F", "18h", 0.1291, 0.8709, 0.9388]], "relaxed_in": "r²SCAN", "starting_structure": "a guess, made by putting other elements into another crystal's structure, with its cell estimated from like compounds, by learned potentials and a fit to DFT's volumes"}, "ground_state": {"method": "r²SCAN", "program": "dft", "energy_above_hull_meV_per_atom": 13, "magnetic_order": "ferrimagnetic", "kind_of_order_is_decided_in_this_method": false}, "notes_on_the_results": {"notes": ["In 10²¹ V/m², Vzz comes out as +13.0 (asymmetry 0.17) at Pd. That isn't given as a value, since it's what is left of large parts that cancel, on which our codes have disagreed.", "The gradients are those of the magnetic state, whose order, uneven filling of the orbitals or slight distortion can give a site a gradient or an asymmetry that the structure's symmetry forbids. Where it makes a site's atoms differ, the largest is given. Vzz runs from +9.8 to +13.0 at Pd and from +15.2 to +16.5 at F1. An NQR line leaves out the hyperfine field of that order, which would split it.", "Where the asymmetry is near 1, Vzz's sign and axis say little.", "The remaining notes are on the crystal's structure and ground state.", "The magnetic order is undecided, since the lowest states are too close to rank with confidence.", "The gap depends on the order: in r²SCAN and on the same k-points, another state, with opposed spins and no net moment, has a gap that is 0.15 eV wider.", "In its magnetic order, a distortion strains the crystal by up to 1.4% and shifts atoms by up to 0.06 Å, which is averaged out in the structure that is given.", "Without a U, the gap in r²SCAN of a compound with moments on an open d shell can be several times too narrow."]}, "run_times": {"this_property": ["r²SCAN single point with electric field gradients (18 atoms, 6×6×6 k-mesh, spin-polarised): 70 s on 16 vCPUs (Intel Xeon)."]}}